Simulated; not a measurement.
{"formula": "BaTa2N4", "space_group": "Cc", "property": "spin–orbit splittings at the band edges", "method": {"name": "r²SCAN with spin–orbit coupling", "program": "dft", "known_error": "In our tests on 11 semiconductors with no atom heavier than tellurium, r²SCAN's split-off energies were typically 5% under the measured ones (in Carrier and Wei, arXiv:cond-mat/0403409), while its gaps are usually too narrow, and its spin splittings have had only one test against measurement (Sakano et al., arXiv:1205.3005)."}, "notes": ["The bands, and so the gap, were made self-consistent with spin–orbit coupling, with no atom moved.", "Coordinates of k are in the reciprocal axes of the conventional cell.", "The remaining notes are on the crystal's structure and ground state.", "The gap in r²SCAN is typically 20 to 30% too narrow, by our tests."], "caution": "The crystal's structure or ground state is in some doubt; see the notes after the results.", "values": {"r²SCAN_gap_without_the_coupling_eV": 2.94, "r²SCAN_gap_with_the_coupling_eV": 2.89, "valence_top_at": "near k = (0.04, 0, 0)", "conduction_bottom_at": "near k = (0.42, 0, −0.46)", "valence_spin_splitting_meV": 4, "valence_spin_splitting_coefficient_α_eV_Å": 0.09, "conduction_spin_splitting_meV": 130}, "structure": {"cell": {"a": 8.543, "b": 13.991, "c": 6.14, "beta": 132.33}, "sites": [["Ba", "4a", 0, 0.1111, 0], ["Ta", "4a", 0.0827, 0.4337, 0.7185], ["Ta", "4a", 0.266, 0.2245, 0.7566], ["N", "4a", 0.0222, 0.2399, 0.3421], ["N", "4a", 0.1903, 0.4821, 0.5446], ["N", "4a", 0.2236, 0.3175, 0.9411], ["N", "4a", 0.2824, 0.0967, 0.9079]], "relaxed_in": "r²SCAN", "starting_structure": "a calculated one from the Alexandria database"}, "ground_state": {"method": "r²SCAN", "program": "dft", "energy_above_hull_meV_per_atom": 34, "magnetic_order": "none"}, "notes_on_the_results": {"notes": ["Without the coupling, neither edge is a threefold level that lies clear of the other bands, so no split-off energy is given.", "Spins at the valence edge: the band's two branches lie 3.7 meV apart. The edge lies 0.041 Å⁻¹ from Γ, where time reversal makes them meet, and under 1 meV higher than the band there. Near Γ they part by 2αk, with a linear coefficient α of 0.09 eV Å along [1 0 −1], under 0.05 along [0 1 0], and next to nothing at right angles to both. The edge was found in a direction in which α is under 0.05 eV Å. The spins keep mostly to one axis, along [0 1 0]. Their component along it makes up 90% of their squared length, with each direction of k weighted by its splitting squared. Rashba's pattern makes up 31% of the spins' squared length, with the same weights.", "Spins at the conduction edge: the band's two branches lie 132 meV apart, with their spins along [0 1 0]. The edge is a valley away from the k-points at which time reversal makes them meet, so it has no linear coefficient. Of such points the band comes nearest to the edge at the zone-boundary point k = (0, 0, 0.5), 32 meV higher, near which its branches part by 2αk, with α of 0.39 eV Å roughly along [0 0 1], 0.18 roughly along [3 0 2], and next to nothing at right angles to both.", "The remaining notes are on the crystal's structure and ground state.", "The crystal lies 34 meV per atom above another structure of this formula, one from the Materials Project in space group Pa-3."]}, "run_times": {"this_property": ["r²SCAN+SOC single point with band energies (14 atoms, 32 k-points, with a search for the band edges over many further k-points): 55 s on 16 vCPUs (AMD EPYC)."]}}